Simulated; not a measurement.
{"formula": "InB3O6", "space_group": "Ibam", "property": "band gap under pressure", "method": {"name": "r²SCAN, from cells of slightly less and more volume with the shape and atoms relaxed, at 0 K", "program": "dft", "known_error": "In our tests of r²SCAN on nine mostly stiff crystals without moments, the gap's dE/d ln V was on average 1.0 eV from the measured one and its dE/dP 7 meV per GPa, though a soft crystal's error per GPa can be many times that."}, "notes": ["The remaining notes are on the crystal's structure and ground state.", "The gap in r²SCAN is typically 20 to 30% too narrow, by our tests."], "structure": {"cell": {"a": 5.938, "b": 8.257, "c": 7.543}, "sites": [["In", "4a", 0, 0, 0.25], ["B", "4b", 0.5, 0, 0.25], ["B", "8j", 0.1275, 0.3094, 0], ["O", "8j", 0.0741, 0.1517, 0], ["O", "16k", 0.158, 0.396, 0.1551]], "relaxed_in": "r²SCAN", "starting_structure": "a calculated one from the Alexandria database"}, "values": {"gap_slope_with_pressure_meV_per_GPa": 75.7, "gap_slope_with_log_volume_eV": -11.7, "least_direct_gap_slope_with_log_volume_eV": -12.7, "hydrostatic_bulk_modulus_GPa": 155}, "ground_state": {"method": "r²SCAN", "program": "dft", "energy_above_hull_meV_per_atom": 91, "band_gap_eV": 3.07, "magnetic_order": "none"}, "notes_on_the_results": {"notes": ["With 2% less and more volume (steps of 0.02 in ln V), and the shape and atoms relaxed, the pressure changes by +3.27 and −2.93 GPa, which is a bulk modulus of 155 GPa. Each 1% of volume changes a by 0.57%, b by 0.21% and c by 0.22%.", "The r²SCAN gap changes by +234 meV when squeezed and by −236 meV when stretched, so dE/d ln V is −11.74 eV and dE/dP is 75.7 meV per GPa.", "The least direct gap changes by +254 meV when squeezed and by −256 meV when stretched, so its dE/d ln V is −12.73 eV and its dE/dP is 82.2 meV per GPa."]}, "run_times": {"this_property": ["r²SCAN relaxation in a fixed cell, 6 runs (20 atoms, 256 k-points): from 4 s (1 step) to 18 s (3 steps) on 16 vCPUs, summing to 58 s.", "r²SCAN single point with band energies, 3 runs (20 atoms, 45 k-points, bands at 37 k-points): 16 to 17 s each on 4 vCPUs (Intel Xeon), summing to 49 s.", "Together these used 19 vCPU-minutes."]}}